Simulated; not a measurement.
{"formula": "NaInUCl6", "space_group": "P-31c", "property": "Bader charges", "method": {"name": "r²SCAN+U (U = 1 eV on uranium), with Bader's analysis of the density", "program": "our DFT code", "known_error": "In our tests on over 100 crystals, our DFT code's and VASP's mean charges of an element differed by 0.01 e in the median, and by about 0.3 e at most, in perchlorates, where our DFT code's match a calculation with all the electrons."}, "notes": ["A Bader charge is not an oxidation state: in a salt it's usually smaller, and in an alloy it also counts how the atoms share the space.", "Our own script averages the atoms' charges, and gives any maximum of the density on a bond between two like atoms of a non-metal or metalloid to those atoms.", "The values leave out spin–orbit coupling.", "The remaining notes are on the crystal's structure and ground state.", "The ground state's moments on uranium are the spins alone, without the orbital moments that spin–orbit coupling brings. The real moments on uranium, and their order, may be quite different, or they may vanish.", "In our tests on UO₂, CeO₂ and CeF₃, the gap in r²SCAN+U was about 1 to 3 eV too narrow (against the measured gaps in Chen and Kaltsoyannis, J. Phys. Chem. C 126, 11426, 2022; Lukens et al., Chemical Science, 2023; and Itoh et al., Journal of Luminescence, 2009).", "With spin–orbit coupling a gap in r²SCAN+U is usually too narrow, so it needn't be nearer the real one than the gap without.", "r²SCAN+U can choose the wrong magnetic order, or give one to a crystal that really has none."], "caution": "The crystal's structure or ground state is in some doubt; see the notes after the results.", "structure": {"cell": {"a": 7.091, "c": 13.426}, "sites": [["Na", "2c", "1/3", "2/3", 0.25], ["In", "2b", 0, 0, 0], ["U", "2d", "2/3", "1/3", 0.25], ["Cl", "12i", 0.0178, 0.3756, 0.6362]], "relaxed_in": "r²SCAN+U (U = 1 eV on uranium)", "starting_structure": "a calculated one from the Alexandria database"}, "values": {"mean_charges_e": {"Na": 0.89, "In": 0.86, "U": 2.44, "Cl": -0.7}, "mean_basin_volumes_Å3": {"Na": 9.3, "In": 32.8, "U": 19.1, "Cl": 36.5}}, "ground_state": {"method": "r²SCAN+U", "program": "our DFT code", "energy_above_hull_meV_per_atom": 58, "magnetic_order": "ferromagnetic", "kind_of_order_is_decided_in_this_method": false}, "notes_on_the_results": {"notes": ["The basins leave out 4% of the cell, where the density is under 0.001 electrons per bohr³.", "The remaining notes are on the crystal's structure and ground state.", "The magnetic order is undecided, since the lowest states are too close to rank with confidence. The spins lie 7.1 Å or more apart and hardly couple, so they would be paramagnetic at all but the lowest temperatures.", "The gap depends on the order: in r²SCAN+U and on the same k-points, another state, with opposed spins and no net moment, has a gap that is 0.11 eV wider."]}, "run_times": {"this_property": ["Our DFT code, r²SCAN+U single point with Bader charges (18 atoms, 75 k-points, spin-polarised): 18 s on 16 vCPUs (AMD EPYC)."]}}